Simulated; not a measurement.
{"reaction": "SnH3(vinyl) → SnH3 + vinyl", "what": "Loss of vinyl from trihydrido(vinyl)tin as a radical, in the gas", "ligands": {"vinyl": "vinyl"}, "about": "Each species is calculated as one uncharged molecule in vacuum, in its lowest form found, whatever its form in a real solid, liquid or vapour. Molecules are chosen to fill series, and some have never been made.", "series": ["Loss of vinyl from MH3(vinyl) as a radical, in the gas", "Loss of X from SnH3X as a radical, in the gas", "Loss of vinyl from Sn(vinyl)Z3 as a radical, in the gas"], "method": {"program": "The DFT code, in Gaussian basis sets, with all electrons and scalar relativity (X2C).", "structures": "Shapes, conformers and spins were searched with the learned potential OrbMol-v2. The lowest few of each spin were then relaxed in PBE0-D3(BJ), which also gave the harmonic vibrations. That used x2c-TZVPPall on C and H, and the energies' basis on other atoms.", "energies": "Single points on those structures, each with a search for lower electronic states, in x2c-TZVPPall (quadruple zeta from K on) with added diffuse functions, and with no counterpoise correction. Open shells are unrestricted, and so is a singlet where that lowers it. Each species has the spin that is lowest in ωB97M-V, which is the main method. ωB97M(2) is a double hybrid.", "CCSD(T)": "On restricted Hartree–Fock orbitals, in x2c-TZVPPall, plus MP2's change on going to x2c-QZVPPall with added diffuse functions. Hf to Hg instead have cc-pwCVTZ-PP and cc-pwCVQZ-PP, with core potentials. The valence is correlated, with any shells just under it, and the rest is frozen. It isn't extrapolated to a complete basis.", "thermal_terms": "An ideal gas at 1 bar, of rigid rotors with PBE0-D3(BJ)'s unscaled harmonic vibrations. The entropy of modes under about 100 cm⁻¹ is damped by Grimme's formula. Only one conformer counts, so entropies and free energies of floppy molecules are rough. All the methods share these terms, and the spin–orbit shift.", "charges_and_bond_orders": "Intrinsic charges and spin populations come from the DFT code's own form of intrinsic atomic orbitals, and bond orders are Wiberg–Mayer indices in similar orbitals.", "spin_orbit_coupling": "Its shift is that of self-consistent two-component PBE0, in a triple-zeta basis with spin–orbit core potentials on heavy atoms. A light degenerate radical has its first-order lowering instead, and a free F, Cl or Br atom has its hydride's shift plus that lowering (an atom's from the DFT code's built-in PBE atom)."}, "check_against_measurements": "This reaction counts as unchecked, as the check had too few cases like it. On 36 measured main-group bond enthalpies (nearly all to H, halogens or alkyls, and none of them to Ga or In), ωB97M-V is off by a mean of 10 kJ/mol (3.1%), and passes the marks that were set beforehand.", "check_of_the_search": "Of 139 random reactions that were searched again, with 2.5 times the effort and other random starts, 0 of 263 species and 2 of 32 saddles came out over 4 kJ/mol lower. The largest fall in a barrier was 41 kJ/mol (13%). The reaction enthalpies moved by a mean of 0.1 kJ/mol (0.04%). That leaves out 1 whose repeat hadn't ended.", "products_less_reactants": {"enthalpy_at_298_K_kJ_per_mol": {"ωB97M-V": 315.1, "PBE0-D3(BJ)": 305.8, "r²SCAN-D4": 287.9, "ωB97M(2)": 321.8, "CCSD(T)": 317.4}, "agreement": "The 5 values agree on its sign. They span 34 kJ/mol, or 11% of ωB97M-V's.", "its_parts_kJ_per_mol": {"ωB97M-V electronic energy": 330.6, "spin–orbit shift": -0.3, "PBE0-D3(BJ) zero-point energy": -19.7, "heating to 298 K": 4.5}, "PBE0-D3(BJ)_entropy_at_298_K_J_per_mol_K": 161, "ωB97M-V_Gibbs_energy_at_1_bar_kJ_per_mol": {"298 K": 267, "500 K": 234, "700 K": 202}, "D3(BJ)_dispersion's_part_of_PBE0's_value_kJ_per_mol": 6.8}, "the_broken_bond_in_PBE0-D3(BJ)": {"ligand": "vinyl", "distances_Å": {"Sn–C": 2.125}, "bond_order": 0.9, "relaxed_force_constant_N_per_m": 230, "ligand's_intrinsic_charge_e": -0.27, "ligand's_Bader_charge_e": -0.39, "electronic_energy_to_part_the_unrelaxed_fragments_kJ_per_mol": 338, "their_relaxation_afterwards_kJ_per_mol": {"the rest": 0, "the ligand": -18}}, "ceilings_on_the_rate": {"method": "A rough ceiling, as no path was searched: the equilibrium constant, times the rate at which the two products would rejoin if every collision of hard spheres 5 Å across did so, and at most kT/h. A barrier to rejoining, a change of spin or the need to line up makes the real rate lower, perhaps by powers of ten. It's the forward rate alone, in the high-pressure limit, so a small molecule at a reactor's pressure can be far slower, and a surface far faster. The rates aren't checked against measurements, and an error of 10 kJ/mol changes one 8-fold at 300 °C. The methods share their entropies, whose error can be tenfold too, and isn't in the spread.", "200 °C": {"log10_of_the_rate_per_s": {"ωB97M-V": -16.4, "PBE0-D3(BJ)": -15.4, "r²SCAN-D4": -13.4, "ωB97M(2)": -17.2, "CCSD(T)": -16.7}, "spread_across_methods_in_powers_of_ten": 3.7, "in_ωB97M-V": {"set_by": "the products' parting", "ΔH_kJ_per_mol": 315, "log10_of_the_prefactor_of_exp(−ΔH/RT)_per_s": 18.3}}, "300 °C": {"log10_of_the_rate_per_s": {"ωB97M-V": -10.4, "PBE0-D3(BJ)": -9.6, "r²SCAN-D4": -7.9, "ωB97M(2)": -11.0, "CCSD(T)": -10.6}, "spread_across_methods_in_powers_of_ten": 3.1, "in_ωB97M-V": {"set_by": "the products' parting", "ΔH_kJ_per_mol": 314, "log10_of_the_prefactor_of_exp(−ΔH/RT)_per_s": 18.2}}, "400 °C": {"log10_of_the_rate_per_s": {"ωB97M-V": -6.2, "PBE0-D3(BJ)": -5.4, "r²SCAN-D4": -4.1, "ωB97M(2)": -6.7, "CCSD(T)": -6.4}, "spread_across_methods_in_powers_of_ten": 2.6, "in_ωB97M-V": {"set_by": "the products' parting", "ΔH_kJ_per_mol": 313, "log10_of_the_prefactor_of_exp(−ΔH/RT)_per_s": 18.1}}}, "species": [{"species": "SnH3(vinyl)", "name": "trihydrido(vinyl)tin", "formula": "C2H6Sn", "spin": "singlet", "starts_relaxed": {"by the learned potential": 24, "by DFT, until clearly higher": 2}, "in_PBE0-D3(BJ)": {"bonds_to_the_centre": [{"ligand": "H", "count": 3, "distances_Å": {"Sn–H": 1.71}, "bond_order": 0.94, "relaxed_force_constant_N_per_m": 217, "ligand's_intrinsic_charge_e": -0.15}, {"ligand": "vinyl", "count": 1, "distances_Å": {"Sn–C": 2.125}, "bond_order": 0.9, "relaxed_force_constant_N_per_m": 230, "ligand's_intrinsic_charge_e": -0.27}], "angles_degrees": {"C–Sn–H": [107, 111], "H–Sn–H": [108, 110]}, "centre's_charge_e": {"intrinsic": 0.7, "Bader": 1.45}, "dipole_moment_D": 0.61, "highest_filled_level_eV": -7.94, "orbital_gap_eV": 7.53, "zero_point_energy_kJ_per_mol": 162.1, "entropy_at_298_K_J_per_mol_K": 313, "strongest_harmonic_infrared_bands_[cm⁻¹,km/mol]": [[561, 130], [687, 185], [728, 51], [1932, 288], [1939, 165]], "atoms_Å": "Sn 0.000 0.000 0.000; H 0.104 1.422 0.945; H -1.219 -1.002 0.660; H -0.388 0.403 -1.615; C 2.539 -1.249 -1.146; C 1.867 -1.015 -0.026; H 2.172 -0.934 -2.119; H 3.493 -1.770 -1.145; H 2.288 -1.356 0.917"}}, {"species": "SnH3", "name": "tin trihydride", "formula": "H3Sn", "spin": "doublet", "⟨S²⟩_in_ωB97M-V": 0.751, "starts_relaxed": {"by the learned potential": 16, "by DFT, until clearly higher": 3}, "in_PBE0-D3(BJ)": {"bonds_to_the_centre": [{"ligand": "H", "count": 3, "distances_Å": {"Sn–H": 1.716}, "bond_order": 0.96, "relaxed_force_constant_N_per_m": 209, "ligand's_intrinsic_charge_e": -0.13}], "angles_degrees": {"H–Sn–H": [110]}, "centre's_charge_e": {"intrinsic": 0.38, "Bader": 1.01}, "centre's_intrinsic_spin_population": 0.93, "dipole_moment_D": 0.27, "highest_filled_level_eV": -6.13, "orbital_gap_eV": 3.09, "zero_point_energy_kJ_per_mol": 46.1, "entropy_at_298_K_J_per_mol_K": 240, "strongest_harmonic_infrared_bands_[cm⁻¹,km/mol]": [[632, 93], [697, 132], [1870, 29], [1907, 440]], "atoms_Å": "Sn 0.000 0.000 0.000; H 1.246 -0.914 -0.747; H 0.474 1.646 0.113; H -0.314 -0.622 1.568"}}, {"species": "vinyl", "name": "vinyl radical", "formula": "C2H3", "smiles": "[CH]=C", "spin": "doublet", "⟨S²⟩_in_ωB97M-V": 0.762}], "run_times": ["search over shapes, conformers and spins, with the learned potential OrbMol-v2, 3 runs (4 to 9 atoms): 14 to 33 s each on 4 vCPUs (AMD EPYC).", "PBE0-D3(BJ) relaxations and vibrations, in the DFT code, 3 runs (4 to 9 atoms): 19 to 91 s each on 4 vCPUs (AMD EPYC).", "single points in four functionals, with PBE0's charges and bond orders, in the DFT code, 3 runs (4 to 9 atoms): 15 to 74 s each on 4 vCPUs (AMD EPYC).", "PBE0 single points without and with spin–orbit coupling, in the DFT code, 3 runs (4 to 9 atoms): 5 to 7 s each on 4 vCPUs (AMD EPYC).", "CCSD(T) in a triple-zeta basis, and MP2 in a quadruple-zeta one, in the DFT code (9 atoms): 31 s on 8 vCPUs (AMD EPYC).", "CCSD(T) in a triple-zeta basis, and MP2 in a quadruple-zeta one, in the DFT code, 2 runs (4 to 5 atoms): 8 to 10 s each on 4 vCPUs (AMD EPYC).", "PBE0-D3(BJ) single points of the two unrelaxed fragments, in the DFT code (4 atoms): 6 s on 4 vCPUs (AMD EPYC)."]}